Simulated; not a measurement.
{"material": "amorphous SiO₂/largely crystalline HfO₂ with an oxide layer of 75% La and 25% Ac", "family": "dipole layers between amorphous silica and largely crystalline hafnia", "design": {"dopant": "Ac", "codopant": "La", "share": 75}, "added_cations_1e14_per_cm2": {"Ac": 1.81, "La": 5.44}, "method": "Learned potentials made this structure. NEP89 quenched the two films, and PET-MAD relaxed them, and then, with every mass set to 25 u, melted the middle of the stack at 5000 K, held it at 3200 K for 4.5 ps, cooled it to 1400 K in 9 ps and then to 100 K, and relaxed it. r²SCAN at 500 eV (PAW, Γ point, dipole correction) then relaxed it for up to 12 steps, towards 0.12 eV/Å. Atoms tagged 0 stayed where the potentials put them, and those tagged 2 moved as one body. The undoped stacks' and crystalline oxides' values were calculated beforehand in the DFT code, with the same PAW files. A threshold shift is the vacuum step of a blank, which is the same stack with a layer of HfO₂, less this stack's.", "check_against_measurements": "This method missed its check: for six elements, differences between mean shifts were 0.32 V off, where 0.25 was allowed and predicting no change gives 0.44. That supports a large change's direction, and not its size. The other quantities are unchecked. No measured shift was compared for Ac.", "limits": "There is no silicon channel, gate metal or fixed charge, and the layer was put at the interface by hand. The potentials have no explicit long-range electrostatics. PET-MAD's energies favour large dipoles more than r²SCAN's do, so it probably exaggerates differences between layers. The slab's free faces can set its gap. The melt's height is fixed by an assumed volume for each oxide, which the added thickness mostly repeats.", "note": "This is one small glass. Its step scatters from glass to glass by 0.6 to 1.2 V, depending on the layer, so only the mean of many is a prediction. A state's shares are as the DFT code divides it among the atoms, and another division would give other shares.", "zero_of_the_shifts": "The blank only adds HfO₂ to HfO₂, which should shift nothing, yet its vacuum step lies 0.26 ± 0.05 V from that of the stack with no layer, for an unknown cause. So the zero of these shifts is unsure by about that much, and those from the blank were mostly more negative than the measured ones.", "threshold_shift_of_all_cells_V": {"mean": -0.598, "standard_error": 0.068, "cells": 128, "mean_from_the_stack_with_no_layer": -0.333}, "r2SCAN": {"vacuum_step_hafnia_less_silica_eV": -1.422, "slab_gap_eV": 3.977, "highest_filled_state_shares": {"O": 0.95, "Si": 0.04, "Hf": 0.0, "La": 0.0, "Ac": 0.01}, "lowest_empty_state_shares": {"O": 0.39, "Si": 0.0, "Hf": 0.6, "La": 0.01, "Ac": 0.0}, "threshold_shift_V": 0.415, "largest_force_left_eV_per_angstrom": 0.237, "dopants": {"Ac": {"effective_coordination_number": 6.24, "oxygen_bond_angstrom": 2.569, "share_of_its_oxygens_on_Si": 0.71, "share_of_its_oxygens_on_Hf": 0.36}, "La": {"effective_coordination_number": 5.35, "oxygen_bond_angstrom": 2.437, "share_of_its_oxygens_on_Si": 0.52, "share_of_its_oxygens_on_Hf": 0.58}}, "Si_O_Si_bridges": 40, "oxygens_on_one_Si": 16, "O_O_bonds": 0}, "structure_from_the_learned_potentials": {"cell_angstrom": [10.5, 10.5, 30.0], "elements": "O Si O Si O O O O O O Si O Si O O O O Si O Si O O O Si O O Si O O O O Si Si Si O O Si O Si O O O O O O O Si Si Si O Si O Si Si O Si O O O O Si O Si Si O O O O O O Si O O Hf O O Hf Hf Hf Hf O Hf O O Hf O Hf Hf Hf Hf O Hf O O O Hf O O Hf Hf O O O O O O O O O O O Hf Hf O O O O O Hf O Hf Hf O Hf Hf O O O Hf O O O O O O O Hf O O O O O O O O O La La Ac O O O O La La O O O La O O Ac O La", "tags": "01110011101001001010010001100110000011100011000111010000011110111111101121121222211212222111122112211222212212121121222121121112222112111112121111111111111111111111", "positions_angstrom": [[3.092, 1.121, 7.814], [2.795, 1.221, 13.596], [1.199, 3.373, 11.804], [8.161, 8.675, 10.803], [2.183, 6.984, 6.022], [3.866, 6.94, 8.063], [1.718, 2.392, 9.578], [9.476, 8.398, 9.859], [4.313, 0.69, 10.684], [9.058, 6.115, 8.732], [3.215, 10.024, 11.034], [5.565, 9.463, 7.655], [1.804, 0.98, 8.779], [0.28, 6.72, 11.135], [3.583, 2.873, 6.0], [0.832, 9.074, 6.661], [8.931, 2.355, 10.801], [8.568, 6.41, 7.221], [2.002, 10.278, 9.898], [7.041, 9.083, 8.217], [3.903, 4.361, 8.297], [0.112, 8.874, 12.962], [1.005, 6.893, 8.334], [4.42, 4.039, 6.782], [9.868, 6.897, 6.332], [9.255, 6.758, 16.015], [4.907, 1.873, 11.578], [9.535, 0.22, 5.653], [8.294, 2.97, 8.282], [10.382, 4.232, 9.673], [5.227, 3.18, 10.7], [8.001, 0.454, 6.186], [0.483, 0.132, 6.388], [3.167, 1.306, 6.208], [6.786, 10.088, 5.448], [8.024, 4.979, 6.599], [6.103, 4.556, 10.869], [7.562, 7.567, 11.765], [8.7, 5.947, 14.749], [7.524, 7.674, 7.463], [7.779, 2.079, 6.007], [0.487, 0.898, 7.834], [6.921, 8.998, 9.79], [6.65, 9.657, 13.719], [7.997, 10.326, 7.715], [5.934, 3.531, 6.989], [3.774, 6.914, 6.419], [8.848, 3.538, 9.734], [1.411, 3.898, 10.313], [3.87, 8.612, 11.301], [7.532, 3.424, 6.931], [5.647, 4.217, 15.986], [3.947, 5.738, 9.17], [5.308, 9.598, 6.058], [4.627, 8.132, 5.707], [0.841, 7.464, 6.81], [4.285, 0.281, 5.641], [8.319, 10.121, 11.611], [3.938, 2.192, 12.891], [3.33, 0.539, 14.957], [7.383, 0.256, 12.786], [4.343, 5.45, 5.954], [10.28, 6.935, 9.564], [5.608, 5.801, 15.537], [7.572, 4.486, 10.236], [1.442, 6.81, 13.775], [2.545, 5.154, 10.063], [5.213, 5.822, 10.194], [8.335, 1.13, 13.801], [1.712, 0.873, 5.576], [0.207, 7.273, 12.769], [6.123, 4.907, 12.434], [3.833, 3.139, 22.546], [7.255, 0.005, 15.612], [2.622, 4.797, 20.836], [9.033, 8.385, 24.5], [1.614, 8.626, 19.11], [10.33, 3.134, 24.128], [2.419, 8.387, 23.027], [5.082, 3.135, 24.13], [6.554, 10.135, 22.738], [7.219, 1.286, 18.646], [2.535, 8.221, 20.89], [9.082, 6.634, 22.542], [9.214, 9.881, 20.453], [9.033, 1.387, 24.5], [10.33, 6.634, 24.128], [10.331, 10.134, 24.129], [7.667, 1.385, 23.024], [1.503, 4.677, 19.013], [2.352, 6.582, 18.836], [4.08, 3.168, 20.426], [5.722, 0.177, 17.505], [9.082, 10.134, 22.543], [3.784, 8.388, 24.504], [8.886, 8.296, 17.23], [10.327, 5.133, 20.065], [3.784, 4.891, 24.504], [2.418, 4.888, 23.029], [3.774, 6.667, 20.414], [8.153, 6.808, 18.603], [0.974, 4.885, 24.55], [3.784, 1.388, 24.503], [9.034, 4.886, 24.501], [1.305, 6.637, 22.739], [1.305, 1.279, 17.013], [9.084, 3.135, 22.542], [6.227, 8.384, 24.548], [8.272, 1.365, 20.602], [6.555, 3.134, 22.739], [0.341, 2.804, 19.227], [5.081, 10.134, 24.129], [1.822, 1.265, 19.041], [8.849, 4.326, 14.978], [6.226, 1.384, 24.551], [5.43, 6.558, 16.963], [1.304, 3.135, 22.741], [1.305, 10.137, 22.74], [7.668, 4.885, 23.025], [7.974, 1.55, 16.824], [2.417, 1.386, 23.029], [8.966, 6.678, 20.428], [7.919, 8.374, 20.966], [7.667, 8.385, 23.025], [5.018, 8.599, 17.48], [3.342, 8.402, 16.442], [9.195, 9.811, 15.871], [3.833, 10.136, 22.545], [5.081, 6.634, 24.128], [6.554, 6.634, 22.738], [3.833, 6.638, 22.544], [7.021, 6.132, 14.724], [0.533, 10.444, 19.76], [0.976, 8.385, 24.552], [5.931, 1.541, 15.141], [2.73, 1.658, 20.829], [9.221, 3.338, 20.389], [5.03, 5.011, 20.139], [7.884, 4.878, 20.84], [0.976, 1.384, 24.552], [4.941, 7.795, 19.271], [6.226, 4.884, 24.55], [6.906, 8.688, 16.528], [2.968, 3.159, 18.672], [1.272, 1.631, 14.039], [8.279, 9.96, 18.691], [6.568, 5.034, 18.516], [5.485, 7.367, 12.527], [10.071, 2.864, 16.568], [6.342, 1.399, 12.212], [5.575, 2.383, 19.237], [0.492, 8.451, 17.367], [2.886, 10.105, 18.557], [6.923, 3.258, 14.027], [1.103, 9.878, 15.48], [1.11, 4.697, 17.06], [9.409, 6.414, 13.394], [8.188, 3.225, 18.679], [2.304, 6.448, 15.755], [10.318, 8.104, 20.046], [2.489, 0.102, 12.416], [0.063, 1.192, 11.88], [4.417, 6.225, 14.549], [4.312, 1.841, 16.616]]}, "structure_after_r2SCAN": {"cell_angstrom": [10.5, 10.5, 30.0], "elements": "O Si O Si O O O O O O Si O Si O O O O Si O Si O O O Si O O Si O O O O Si Si Si O O Si O Si O O O O O O O Si Si Si O Si O Si Si O Si O O O O Si O Si Si O O O O O O Si O O Hf O O Hf Hf Hf Hf O Hf O O Hf O Hf Hf Hf Hf O Hf O O O Hf O O Hf Hf O O O O O O O O O O O Hf Hf O O O O O Hf O Hf Hf O Hf Hf O O O Hf O O O O O O O Hf O O O O O O O O O La La Ac O O O O La La O O O La O O Ac O La", "tags": "01110011101001001010010001100110000011100011000111010000011110111111101121121222211212222111122112211222212212121121222121121112222112111112121111111111111111111111", "positions_angstrom": [[3.092, 1.121, 7.814], [3.046, 1.188, 13.408], [1.231, 3.508, 11.806], [8.316, 8.676, 10.682], [2.183, 6.984, 6.022], [3.866, 6.94, 8.063], [1.703, 2.358, 9.643], [9.582, 8.423, 9.694], [4.409, 0.658, 10.516], [9.058, 6.115, 8.732], [3.317, 9.987, 10.885], [5.565, 9.463, 7.655], [1.804, 0.98, 8.779], [0.457, 6.742, 10.979], [3.583, 2.873, 6.0], [0.832, 9.074, 6.661], [8.914, 2.499, 10.863], [8.568, 6.41, 7.221], [2.038, 10.243, 9.827], [7.041, 9.083, 8.217], [3.903, 4.361, 8.297], [0.201, 8.885, 12.671], [1.005, 6.893, 8.334], [4.42, 4.039, 6.782], [9.868, 6.897, 6.332], [9.817, 6.704, 15.765], [5.064, 1.835, 11.388], [9.535, 0.22, 5.653], [8.294, 2.97, 8.282], [10.424, 4.237, 9.597], [5.378, 3.137, 10.503], [8.001, 0.454, 6.186], [0.483, 0.132, 6.388], [3.167, 1.306, 6.208], [6.786, 10.088, 5.448], [8.024, 4.979, 6.599], [6.16, 4.541, 10.783], [7.868, 7.542, 11.677], [9.135, 5.872, 14.576], [7.524, 7.674, 7.463], [7.779, 2.079, 6.007], [0.487, 0.898, 7.834], [6.963, 8.935, 9.791], [6.958, 9.6, 13.518], [7.997, 10.326, 7.715], [5.934, 3.531, 6.989], [3.774, 6.914, 6.419], [8.866, 3.596, 9.709], [1.427, 3.952, 10.299], [3.977, 8.578, 11.147], [7.532, 3.424, 6.931], [6.038, 4.23, 15.657], [3.947, 5.738, 9.17], [5.308, 9.598, 6.058], [4.627, 8.132, 5.707], [0.841, 7.464, 6.81], [4.285, 0.281, 5.641], [8.487, 10.166, 11.356], [4.079, 2.208, 12.659], [3.699, 0.365, 14.604], [7.58, 0.252, 12.572], [4.343, 5.45, 5.954], [10.313, 6.94, 9.489], [6.08, 5.834, 15.326], [7.61, 4.592, 10.119], [1.733, 7.133, 13.614], [2.566, 5.175, 10.044], [5.242, 5.806, 10.152], [8.646, 1.079, 13.506], [1.712, 0.873, 5.576], [0.441, 7.278, 12.564], [6.205, 4.841, 12.35], [4.673, 3.134, 22.129], [7.797, -0.067, 15.371], [3.386, 4.772, 20.476], [9.874, 8.381, 24.083], [2.53, 8.605, 18.433], [11.17, 3.13, 23.712], [3.259, 8.382, 22.611], [5.922, 3.13, 23.713], [7.394, 10.13, 22.321], [7.97, 1.291, 18.27], [3.205, 8.182, 20.386], [9.923, 6.629, 22.126], [10.042, 9.874, 20.01], [9.873, 1.383, 24.083], [11.17, 6.629, 23.711], [11.172, 10.129, 23.712], [8.507, 1.38, 22.608], [2.255, 4.582, 18.669], [3.096, 6.452, 18.42], [4.89, 3.167, 20.04], [6.479, 0.114, 17.222], [9.922, 10.129, 22.126], [4.624, 8.383, 24.087], [9.608, 8.254, 17.019], [11.102, 5.11, 19.707], [4.624, 4.887, 24.087], [3.258, 4.883, 22.612], [4.48, 6.632, 20.029], [8.759, 6.742, 18.273], [1.814, 4.88, 24.134], [4.624, 1.383, 24.086], [9.874, 4.882, 24.084], [2.145, 6.632, 22.322], [2.256, 1.445, 16.773], [9.924, 3.13, 22.125], [7.067, 8.379, 24.131], [9.057, 1.338, 20.24], [7.396, 3.13, 22.323], [1.146, 2.747, 19.022], [5.922, 10.129, 23.712], [2.598, 1.243, 18.764], [9.253, 4.26, 14.816], [7.066, 1.38, 24.134], [6.088, 6.53, 16.79], [2.145, 3.13, 22.324], [2.145, 10.132, 22.323], [8.508, 4.88, 22.608], [8.615, 1.526, 16.412], [3.257, 1.381, 22.612], [9.763, 6.656, 19.975], [8.801, 8.377, 20.571], [8.507, 8.381, 22.608], [5.774, 8.567, 17.366], [3.921, 8.242, 16.694], [9.782, 9.77, 15.555], [4.673, 10.131, 22.128], [5.921, 6.629, 23.712], [7.394, 6.63, 22.321], [4.674, 6.633, 22.127], [7.484, 6.114, 14.492], [1.364, 10.302, 19.293], [1.816, 8.38, 24.135], [6.39, 1.451, 14.9], [3.562, 1.644, 20.499], [9.984, 3.32, 19.996], [5.782, 5.006, 19.748], [8.659, 4.866, 20.439], [1.816, 1.379, 24.136], [5.762, 7.842, 19.137], [7.066, 4.879, 24.134], [7.619, 8.598, 16.316], [3.762, 3.144, 18.342], [1.54, 1.62, 13.905], [9.035, 9.992, 18.309], [7.316, 4.909, 18.125], [5.732, 7.409, 12.347], [10.84, 2.692, 16.067], [6.478, 1.333, 12.029], [6.392, 2.405, 18.909], [1.272, 8.334, 16.721], [3.834, 10.214, 18.264], [7.305, 3.234, 13.82], [1.366, 9.533, 14.639], [1.763, 4.628, 16.733], [9.796, 6.29, 13.179], [9.009, 3.162, 18.268], [2.709, 6.487, 15.654], [10.957, 8.057, 19.132], [2.596, 0.066, 12.269], [0.191, 1.274, 11.722], [4.874, 6.453, 14.437], [4.715, 1.598, 16.362]]}, "run_times": ["melt and quench of 2 cells with the learned potential PET-MAD, 64 runs (164 atoms): 1,995 to 6,386 s each on 4 vCPUs (AMD EPYC, Intel Xeon).", "r²SCAN relaxation, 128 runs (164 atoms): 280 to 3,078 s each on 16 vCPUs (AMD EPYC, Intel Xeon).", "HSE06 single point, 4 runs (164 atoms): 790 to 1,304 s each on 16 vCPUs (AMD EPYC, Intel Xeon)."]}